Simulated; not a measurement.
{"formula": "Sc2Ag2C", "space_group": "R-3m", "property": "optical response and colour of a metal", "method": {"name": "r²SCAN", "program": "dft", "known_error": "In our tests on 21 metals, its reflectance near 633 nm missed the measured one by 4 percentage points in the median, but by 19 to 28 in copper, TiN and AuAl₂, and in an earlier test by 38 in VN."}, "notes": ["The spectrum is that of independent particles, without local fields or spin–orbit coupling. The free electrons' damping isn't calculated, but taken as 0.1 eV. The transitions between bands are smeared by 0.1 eV, and their lifetimes, which would smooth peaks and dips, are left out.", "A reflectance is a flat surface's at normal incidence, and the colour is that of its mirror reflection in daylight. They and ε are means over polarisations. The film is free-standing and has that mean ε, and the sunlight is AM1.5G. The sphere is far smaller than the wavelength, and a value for a range is a mean over photon energy. The dip is the lowest clear local minimum from 390 to 750 nm, and its place is only rough.", "r²SCAN puts the filled d bands of Ag too high, so any transitions from them begin too low, in a true metal by some tenths of an eV.", "The lowest plasmon is taken as the first energy at which ε₁ rises through zero with an ε₂ under 2, or under 5 if that zero is sharp. The strongest peak of energy loss can lie far higher."], "structure": {"cell": {"a": 3.293, "c": 27.624}, "sites": [["Sc", "6c", 0, 0, 0.3779], ["Ag", "6c", 0, 0, 0.1285], ["C", "3a", 0, 0, 0]], "relaxed_in": "r²SCAN", "starting_structure": "a calculated one from the Alexandria database"}, "values": {"unscreened_plasma_energy_of_free_electrons_eV": 3.17, "least_unscreened_plasma_energy_over_polarisations_eV": 2.08, "polarisation_of_plasmon_and_onset": "across c", "lowest_plasmon_eV": 7.18, "interband_onset_eV": null, "reflectance_percent": {"450 nm": 41, "550 nm": 51, "633 nm": 52, "650 nm": 51}, "permittivity_at_633_nm": {"ε1": 1.6, "ε2": 19}, "dip_in_reflectance": {"wavelength_nm": 730, "reflectance_percent": 47}, "interband_ε2": {"0.5 eV": 37, "0.75 eV": 68, "1 eV": 27, "1.25 eV": 15, "1.5 eV": 10, "2 eV": 18, "3 eV": 6.9, "5 eV": 5.7}, "colour_CIELAB": {"L*": 76, "a*": -2, "b*": 9, "C*": 10}, "sunlight_absorbed_by_an_opaque_piece_percent": 45, "daylight_through_a_10_nm_film_percent": 31, "width_of_hyperbolic_range_eV": 0.0, "absorption_of_a_small_sphere_in_water_um2_per_um3": {"400 to 700 nm": 25, "700 to 1350 nm": 7.5}, "mean_interband_ε2_from_800_to_2500_nm": 32}, "ground_state": {"method": "r²SCAN", "program": "dft", "energy_above_hull_meV_per_atom": 67, "magnetic_order": "none"}, "notes_on_the_results": {"notes": ["The free electrons' plasma energy is 3.17 eV (3.6 across c and 2.1 along c). The plasmon is given for light polarised across c, where the crystal conducts best. That polarisation's ε₁ first rises through zero at 0.51 eV, but with an ε₂ of 57 that is too damped to count as a plasmon. The lowest zero that is sharp, or has little loss, is the plasmon at 7.18 eV. By axis, the lowest plasmons are: 7.18 eV (a zero at 0.51 eV is too damped) across c and none under 8 eV (a zero at 0.37 eV is too damped) along c.", "Up to 8 eV, the mean ε₂ of the transitions between bands has 5 peaks, of which the lowest in energy and the most prominent are 74 at 0.7 eV, 18 at 2.0 eV, 9.8 at 3.7 eV and 8.6 at 4.5 eV. For light polarised across c, the ε₂ of the transitions between bands is already over 1 at 0.3 eV, the lowest energy that is looked at, so no onset is given. A clear window, in which it stays under 1 just above the plasmon, is looked for only where the plasmon lies under 5 eV.", "At 633 nm, by axis, ε is −2.3 + 11i across c and 9.5 + 34i along c. Depending on the polarisation, it reflects 49% across c and 59% along c, a contrast of 10 points.", "Between 0.5 and 5 eV, a small sphere of it in water absorbs with its most prominent peak at 3.00 eV, where its cross-section for each volume is 37 μm² per μm³ and ε is 0.36 + 6.0i for the polarisation that absorbs most. By 5 eV that cross-section has risen further, to 72. The sphere's plasmon needs ε₁ near −3.5 and a small ε₂.", "From 0.69 eV to 2.06 eV, ε₁ is negative for one polarisation and positive for another, and that is the widest of several such stretches. But to count as hyperbolic it has to be larger in size than ε₂ in both, and no such range is 0.05 eV wide. Within that stretch it comes nearest at 1.53 eV, where ε is −7.3 + 8.0i across c and 15 + 16i along c."]}, "run_times": {"this_property": ["r²SCAN single point with independent-particle optics (5 atoms, 784 k-points, 70 bands, k·p interpolation between the k-points): 46 s on 4 vCPUs (Intel Xeon)."]}}